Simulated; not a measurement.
{"formula": "Y2AgIn2", "space_group": "Amm2", "property": "orbital make-up of the electronic states", "method": {"name": "r²SCAN, with Löwdin's projections of the states", "program": "our DFT code", "known_error": "In our tests on 61 crystals, our DFT code and VASP agreed within 0.05 eV on a centre and 1 point on a share nine times in ten, but another choice of orbitals often changes a share by 10 to 60% of itself, and typically moves a centre by 0.1 eV, or by 0.3 for an early metal's d and 0.7 for a metal's p."}, "notes": ["Our DFT code projects the states on free atoms' orbitals, made orthogonal by Löwdin's method, and our own script averages over energy, so counts and shares are approximate.", "A shell's centre is the mean energy of the middle 80% of its filled states, over all its element's atoms, and its marks are the means around their 10% and 90% points. Its count includes its share of the bonds, so a formally empty shell has one too.", "Energies are from the Fermi level, and states are counted down to −12 eV, or −17 for Y 4d, In 5s and In 5p. A shell may have gaps between its marks, so its centre is a mean and needn't be a level. Weight in a distant band can pull a mark far out, and the centre too.", "Densities of states are of both spins, and are converged to about 5%, except beside narrow peaks and in dips. Those at the Fermi level are averaged over about 0.1 eV, so beside a steep edge they take in its tail.", "The rest of the states lies in shells that aren't named, such as most elements' outer s, or in no orbital, as between the atoms. Most metals' empty p shells aren't projected on, so their neighbours' counts and shares take in part of that weight.", "The d shell of Y is wide enough to take in part of the neighbours' states, so its weight in the filled states and at the Fermi level can be too high.", "These states are calculated without spin–orbit coupling, which would split In 5p."], "structure": {"cell": {"a": 3.525, "b": 4.678, "c": 14.977}, "sites": [["Y", "2a", 0, 0, 0], ["Y", "2a", 0, 0, 0.232], ["Ag", "2b", 0.5, 0, 0.4184], ["In", "2b", 0.5, 0, 0.6126], ["In", "2b", 0.5, 0, 0.8185]], "relaxed_in": "r²SCAN", "starting_structure": "a calculated one from the Alexandria database"}, "values": {"filled_shells": {"Y 4d": {"electrons_per_atom": 2.1, "centre_eV": -1.91, "lower_mark_eV": -5.7, "upper_mark_eV": -0.2}, "Ag 4d": {"electrons_per_atom": 9.7, "centre_eV": -5.27, "lower_mark_eV": -5.8, "upper_mark_eV": -4.6}, "In 5s": {"electrons_per_atom": 1.2, "centre_eV": -5.83, "lower_mark_eV": -7.6, "upper_mark_eV": -2.6}, "In 5p": {"electrons_per_atom": 2.4, "centre_eV": -2.21, "lower_mark_eV": -5.6, "upper_mark_eV": -0.5}}, "states_at_the_fermi_level_per_eV_per_atom": 0.71, "mean_states_per_eV_per_atom_in_ranges_from_the_fermi_level": {"−1.5 to 0 eV": 0.6, "−0.3 to 0 eV": 0.6, "0 to 0.3 eV": 0.81, "0 to 1.5 eV": 0.58}, "shares_at_the_fermi_level_percent": {"Y 4d": 66, "In 5p": 21, "Ag 4d": 2, "In 5s": 1, "the rest": 10}, "states_at_the_fermi_level_per_eV_per_atom_of_its_element": {"Y 4d": 1.18, "Ag 4d": 0.059, "In 5s": 0.026, "In 5p": 0.37}}, "ground_state": {"method": "r²SCAN", "program": "our DFT code", "energy_above_hull_meV_per_atom": 36, "magnetic_order": "none"}, "notes_on_the_results": {"notes": ["Within 1.5 eV of the Fermi level the density of states, per eV and atom and averaged over about 0.1 eV, is highest (0.85) at +0.25 eV. It stays above half of that from −2.28 to +0.53 eV, which reaches beyond those 1.5 eV. Within 1.5 eV of the Fermi level it is lowest (0.34) at +0.80 eV."]}, "run_times": {"this_property": ["Our DFT code, r²SCAN single point with density of states (5 atoms, 640 k-points, 4,275-point k-mesh for the density of states): 31 s on 16 vCPUs (AMD EPYC)."]}}